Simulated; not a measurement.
{"formula": "Ta2C", "space_group": "P-3m1", "property": "relaxed structure and ground state", "method": {"name": "r²SCAN", "program": "dft", "spin_orbit_shift_from": {"band gap": "r²SCAN+SOC", "formation energy": "r²SCAN+SOC"}, "in_general": "The crystal is relaxed with density functional theory in a plane-wave PAW code, using r²SCAN, a meta-GGA functional, with spin. DFT starts from a learned potential's guess (PET-MAD or PET-OMat) where that lies near the starting structure, and from the starting structure too where the guess goes far. A few collinear magnetic orders are tried wherever a moment survives, and the relaxation keeps the starting symmetry unless such an order lowers it. All this is at 0 K, for perfectly ordered crystals, without zero-point energy, spin–orbit coupling, a Hubbard U or long-range dispersion forces."}, "values": {"volume_Å3_per_atom": 13.8, "density_g_per_cm3": 14.99, "formation_energy_eV_per_atom": -0.698, "cohesive_energy_eV_per_atom": 8.54, "band_gap_eV": 0.0, "formation_energy_with_spin_orbit_eV_per_atom": -0.713, "band_gap_with_spin_orbit_eV": 0.0, "magnetic_order": "none"}, "structure": {"cell": {"a": 3.11, "c": 4.943}, "sites": [["Ta", "2d", "1/3", "2/3", 0.2534], ["C", "1a", 0, 0, 0]], "relaxed_in": "r²SCAN", "starting_structure": "a measured one from the Crystallography Open Database", "before_relaxation": {"space_group": "P-3m1", "cell": {"a": 3.106, "c": 4.946}, "sites": [["Ta", "2d", "1/3", "2/3", 0.252], ["C", "1a", 0, 0, 0]]}}, "measured": ["Measured at an unlisted temperature: a = 3.106 Å and c = 4.946 Å (Zeitschrift für Kristallographie - New Crystal Structures 216, 329, 2001; COD 8101059). The relaxed volume is 0.2% larger. In the measured cell, the relaxed fractional coordinates put every atom within 0.01 Å of its measured place."], "notes_on_the_results": {"notes": ["Relaxed Ta₂C: space group P-3m1, 3 atoms in the primitive cell, 13.80 Å³ per atom, 14.99 g/cm³", "Neighbours: Ta has 3 C at 2.19 Å and 12 Ta (3 at 3.03, 3 at 3.08 and 6 at 3.11 Å). C has 6 Ta at 2.19 Å [CTa₆ octahedron].", "Formation energy: −0.698 eV per atom, from bcc Ta (space group Im-3m) and graphite (space group P6_3/mmc).", "Cohesive energy: 8.54 eV per atom, from free atoms. The elements' own are Ta 7.96, C 7.61. The calculated values leave out spin–orbit coupling.", "Magnetism: no moments. No lower state came from starting with parallel spins.", "Band gap (r²SCAN): none, so it is a metal. Its electrons could fill whole bands, but these overlap the next by at least 0.85 eV. The density of states at the Fermi level, averaged over about 0.1 eV, is 0.21 per eV per atom.", "In r²SCAN it is a metal with spin–orbit coupling and without it. The coupling lowers the density of states at the Fermi level by 0.02 per eV per atom, to 0.19.", "In r²SCAN the coupling lowers the formation energy by 0.015 eV per atom, to −0.713."]}, "run_times": {"this_calculation": ["r²SCAN single point, 4 runs (3 atoms): from 2 s (847 k-points, light settings) to 10 s (847 k-points, spin-polarised, light settings) on 4 vCPUs, summing to 22 s.", "r²SCAN relaxation (3 atoms, 1,125 k-points, 6 steps): 10 s on 4 vCPUs (Intel Xeon).", "r²SCAN relaxation (3 atoms, 6,174 k-points, 5 steps): 8 s on 16 vCPUs (AMD EPYC).", "r²SCAN single point with band energies (3 atoms, 1,352 k-points, bands at 540 k-points): 6 s on 4 vCPUs (AMD EPYC).", "r²SCAN single point with density of states (3 atoms, 3,600 k-points): 22 s on 4 vCPUs (Intel Xeon).", "r²SCAN+SOC single point with density of states (3 atoms, 3,600 k-points): 8 s on 16 vCPUs (AMD EPYC).", "Together these used 8.3 vCPU-minutes."]}}